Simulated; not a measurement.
{"formula": "Nb3Te4", "space_group": "C2/m", "property": "orbital make-up of the electronic states", "method": {"name": "r²SCAN, with Löwdin's projections of the states", "program": "our DFT code", "known_error": "In our tests on 61 crystals, our DFT code and VASP agreed within 0.05 eV on a centre and 1 point on a share nine times in ten, but another choice of orbitals often changes a share by 10 to 60% of itself, and typically moves a centre by 0.1 eV, or by 0.3 for an early metal's d and 0.7 for a metal's p."}, "notes": ["Our DFT code projects the states on free atoms' orbitals, made orthogonal by Löwdin's method, and our own script averages over energy, so counts and shares are approximate.", "A shell's centre is the mean energy of the middle 80% of its filled states, over all its element's atoms, and its marks are the means around their 10% and 90% points. Its count includes its share of the bonds, so a formally empty shell has one too.", "Energies are from the Fermi level, and states are counted down to −17 eV. A shell may have gaps between its marks, so its centre is a mean and needn't be a level. Weight in a distant band can pull a mark far out, and the centre too.", "Densities of states are of both spins, and are converged to about 5%, except beside narrow peaks and in dips. Those at the Fermi level are averaged over about 0.1 eV, so beside a steep edge they take in its tail.", "The rest of the states lies in shells that aren't named, such as most elements' outer s, or in no orbital, as between the atoms. Most metals' empty p shells aren't projected on, so their neighbours' counts and shares take in part of that weight.", "These states are calculated without spin–orbit coupling, which would split Te 5p.", "The remaining notes are on the crystal's structure and ground state.", "r²SCAN can give a metal moments that are too large, or that the real one lacks, and can choose the wrong order."], "caution": "The crystal's structure or ground state is in some doubt; see the notes after the results.", "structure": {"cell": {"a": 15.054, "b": 3.724, "c": 6.865, "beta": 115.15}, "sites": [["Nb", "2a", 0, 0, 0], ["Nb", "4i", 0.2549, 0, 0.3324], ["Te", "4i", 0.1019, 0, 0.4511], ["Te", "4i", 0.3589, 0, 0.0225]], "relaxed_in": "r²SCAN", "starting_structure": "a guess, made by putting other elements into a known structure and scaling its cell"}, "values": {"filled_shells": {"Nb 4d": {"electrons_per_atom": 4.3, "centre_eV": -2.36, "lower_mark_eV": -6.4, "upper_mark_eV": -0.5}, "Te 5s": {"electrons_per_atom": 1.7, "centre_eV": -11.93, "lower_mark_eV": -12.7, "upper_mark_eV": -9.2}, "Te 5p": {"electrons_per_atom": 4.2, "centre_eV": -3.66, "lower_mark_eV": -5.5, "upper_mark_eV": -1.7}}, "states_at_the_fermi_level_per_eV_per_atom": 0.16, "mean_states_per_eV_per_atom_in_ranges_from_the_fermi_level": {"−1.5 to 0 eV": 0.66, "−0.3 to 0 eV": 0.41, "0 to 0.3 eV": 0.28, "0 to 1.5 eV": 0.6}, "shares_at_the_fermi_level_percent": {"Nb 4d": 76, "Te 5p": 19, "Te 5s": 1, "the rest": 3}, "states_at_the_fermi_level_per_eV_per_atom_of_its_element": {"Nb 4d": 0.29, "Te 5s": 0.004, "Te 5p": 0.055}}, "ground_state": {"method": "r²SCAN", "program": "our DFT code", "energy_above_hull_meV_per_atom": 56, "magnetic_order": "antiferromagnetic"}, "notes_on_the_results": {"notes": ["Within 1.5 eV of the Fermi level the density of states, per eV and atom and averaged over about 0.1 eV, is highest (1.02) at −1.00 eV. It stays above half of that from −1.53 to −0.23 eV, which reaches beyond those 1.5 eV. Within 1.5 eV of the Fermi level it is lowest (0.16) at +0.05 eV.", "The remaining notes are on the crystal's structure and ground state.", "The crystal lies 56 meV per atom above another structure of this formula, a measured one (COD 2310663) in space group P6_3/m.", "A non-collinear magnetic order, of which none was calculated, is likely to be lower.", "In its magnetic order, a distortion shifts atoms by up to 0.05 Å, which is averaged out in the structure that is given.", "The ground state's bands, in r²SCAN, touch or overlap only slightly, and that functional can close a real gap."]}, "run_times": {"this_property": ["Our DFT code, r²SCAN single point with density of states (28 atoms, 80 k-points, 504-point k-mesh for the density of states, spin-polarised): 17 min on 16 vCPUs (AMD EPYC)."]}}